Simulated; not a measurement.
{"formula": "Er(OH)2Br", "space_group": "P2_1/m", "property": "relaxed structure and formation energy", "method": {"name": "r²SCAN+rVV10", "program": "our DFT code", "known_error": "On layered crystals in our tests, it missed measured formation enthalpies by 0.08 eV per atom and volumes by 1.9% on average. Its competing phases and elements may have used any of our builds. Put on one zero, their energies agreed within 0.13 meV per atom in nine of ten, but about one magnetic run in fifty ended in another state."}, "notes": ["A learned potential took the relaxation's first steps, and DFT finished it. No distortion of lower symmetry was looked for, except any that an order of spins or orbitals brings, so the crystal may be unstable against one.", "The hull is built from a list of measured and predicted phases of these elements, in the same method. Most of those were relaxed by a learned potential and then loosely by DFT, which in a few left the potential's cell as it was.", "The formation energy leaves out zero-point energy, which matters with so much hydrogen.", "A label such as O1 counts that element's sites, in the structure's order.", "Our list of phases has no other structure of this formula, so none was compared.", "Er is calculated as trivalent, with its 4f electrons held in the core, so their moment and levels are left out. Its PAW file is pslibrary's, regenerated with an added f projector that was set by agreement with VASP.", "Holding 4f in the core leaves false steps in formation energy from one lanthanide to the next. In our tests against measurement, and relative to La₂O₃, the sesquioxides in plain r²SCAN are bound too weakly by 0.4 eV for each Pr, 0.25 for Nd and 0.1 for Sm, and too strongly by up to 0.1 for Tb to Er and 0.2 for Tm. Gd's and Lu's, with 4f in the valence, are 0.15 and 0.2 too weak on that scale. The steps are smaller in alloys. The energy above the hull mostly cancels these steps. A frozen 4f shell overstates the lanthanides' contraction. In our r²SCAN tests against measured cells, insulators' volumes were typically 2% too large with Pr or Nd and 1 to 2% too small with Dy to Tm, against 0.5% too large with Y, La or Lu.", "The gap in r²SCAN+rVV10 is usually too narrow, but the 4f levels that are left out, above all Pr's and Tb's, can really lie inside a wide gap, and make the real one narrower still."], "structure": {"cell": {"a": 6.164, "b": 3.61, "c": 6.844, "beta": 106.14}, "sites": [["Er", "2e", 0.217, 0.25, 0.3974], ["O", "2e", 0.0459, 0.25, 0.6538], ["O", "2e", 0.6059, 0.25, 0.4165], ["H", "2e", 0.1382, 0.25, 0.794], ["H", "2e", 0.6222, 0.25, 0.2797], ["Br", "2e", 0.7244, 0.25, 0.9265]], "relaxed_in": "r²SCAN+rVV10", "before_relaxation": {"source": "a calculated one, made by putting other elements into a structure from the Materials Project or the Crystallography Open Database and relaxing it with the learned potential PET-OMat", "space_group": "P2_1/m", "cell": {"a": 6.283, "b": 3.625, "c": 6.942, "beta": 104.22}, "sites": [["Er", "2e", 0.2221, 0.25, 0.4003], ["O", "2e", 0.0395, 0.25, 0.6512], ["O", "2e", 0.606, 0.25, 0.414], ["H", "2e", 0.123, 0.25, 0.7906], ["H", "2e", 0.6254, 0.25, 0.278], ["Br", "2e", 0.7269, 0.25, 0.9269]]}}, "values": {"formation_energy_eV_per_atom": -2.251, "energy_above_hull_meV_per_atom": 0, "band_gap_eV": 4.42, "gap_is_direct": true, "least_direct_gap_eV": 4.42, "density_g_per_cm3": 6.38, "volume_Å3_per_atom": 12.19, "magnetic_order_without_4f_moments": "none", "dimensions_of_bonding": 2, "is_polar": false, "nearest_neighbours_Å": {"O–H": 0.97, "Er–O": 2.28, "H–Br": 2.6}, "neighbours": {"Er": "6 O at 2.28 to 2.39 Å and 2 Br at 2.96 Å [1 more Br at 3.76 Å]", "O1": "1 H at 0.97 Å and 3 Er (1 at 2.28 and 2 at 2.39 Å)", "O2": "1 H at 0.97 Å and 3 Er (2 at 2.30 and 1 at 2.36 Å)", "H1": "1 O at 0.97 Å, facing 2 Br at 2.60 Å (O–H···Br 135°)", "H2": "1 O at 0.97 Å, facing 1 Br at 2.66 Å (O–H···Br 173°)", "Br": "3 H (2 at 2.60 and 1 at 2.66 Å) (bonded to other atoms) and 2 Er at 2.96 Å (Er–Br–Er 75°)"}, "shortest_distances_of_other_pairs_Å": {"Er–Er": 3.61}, "lowest_mixture_of_other_formulas": [{"formula": "ErOBr", "space_group": "P4/nmm", "share_of_atoms": 0.417, "formation_energy_eV_per_atom": -3.317, "structure_is_from": "the Materials Project"}, {"formula": "(H3O)Br·3H2O", "space_group": "P2_1", "share_of_atoms": 0.389, "formation_energy_eV_per_atom": -0.999, "structure_is_from": "the Materials Project"}, {"formula": "Er(OH)3", "space_group": "P6_3/m", "share_of_atoms": 0.194, "formation_energy_eV_per_atom": -2.181, "structure_is_from": "the Materials Project"}], "energy_above_that_mixture_meV_per_atom": -57}, "notes_on_the_results": {"notes": ["Through its 6 O and 2 Br, Er shares faces with 2 Er, and edges with 4 Er.", "The strongest bonds, judged by their lengths, form layers, and the shortest contact between those is H–Br at 2.60 Å. Between atoms other than H it is O–Br at 3.36 Å.", "The formation energy is relative to hcp Er (taken without spin, though weak 5d moments would lower that metal by about 20 meV per atom in r²SCAN with 4f frozen), O₂ molecules, H₂ molecules and solid Br₂.", "The relaxed crystal is itself among the listed phases, one from OQMD.", "No moments survive from a start with parallel spins.", "The band gap is direct, at Γ."]}, "run_times": {"relaxation_and_ground_state": ["The learned potential PET-OMat, first guess at the structure, which DFT may not use (12 atoms): 6 s on 4 vCPUs (AMD EPYC).", "Our DFT code, r²SCAN+rVV10 single point (12 atoms, 72 k-points, spin-polarised): 15 s on 4 vCPUs (Intel Xeon).", "Our DFT code, r²SCAN+rVV10 relaxation, 2 runs (12 atoms): 7 s (72 k-points, 9 steps) and 9 s (240 k-points, 2 steps) on 16 vCPUs.", "Our DFT code, r²SCAN+rVV10 single point with band energies (12 atoms, 72 k-points, bands at 136 k-points): 8 s on 16 vCPUs (Intel Xeon).", "Our DFT code, r²SCAN+rVV10 single point with band energies (12 atoms, 72 k-points, bands at 5 k-points): 9 s on 4 vCPUs (Intel Xeon).", "Together these used 8.4 vCPU-minutes."]}}